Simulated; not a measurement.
{"formula": "FeVO4", "space_group": "P2/c", "property": "infrared spectrum", "method": {"name": "r²SCAN+U (U = 2.5 eV on Fe and 1 eV on V), from the harmonic vibrations at Γ and the Born charges, with those charges from Berry phases, and with the electronic permittivity in HSE06", "program": "dft", "known_error": "In our tests of r²SCAN on 200 measured infrared and Raman lines of 41 crystals, half of the frequencies were within 1.6% and nine in ten within 7%, soft ones worst, but no intensity was compared with a measurement; none of those tests was on a magnet."}, "notes": ["In our tests HSE06's electronic permittivity was 5% below the measured one in MnO, and 7 to 25% below PBEsol+U's in four oxides.", "By symmetry, the optical modes are 8Ag + 10Bg, seen in Raman spectra alone; and 7Au + 8Bu, seen in infrared spectra alone.", "Only a few kinds of bond are examined in naming a mode's motion, so it may also stretch others.", "The lines are at their harmonic, transverse frequencies. Stability away from Γ wasn't calculated. Intensities are areas, averaged over directions and for a mole of the formula as it's written. A relative one has the largest as 100, and is null where symmetry forbids the line. Brackets give the direction of the field that is absorbed. Only the main shares of the kinetic energy are given.", "The remaining notes are on the crystal's structure and ground state.", "In our tests on oxides, the gap in r²SCAN with a U missed measured ones by 0.5 eV on average, and was about as often too wide as too narrow.", "r²SCAN+U can choose the wrong magnetic order, or give one to a crystal that really has none."], "caution": "Some of these results are doubtful; see the notes after them.", "structure": {"cell": {"a": 4.504, "b": 5.512, "c": 4.796, "beta": 90.55}, "sites": [["Fe", "2e", 0, 0.1818, 0.25], ["V", "2f", 0.5, 0.6808, 0.25], ["O", "4g", 0.242, 0.124, 0.597], ["O", "4g", 0.28, 0.389, 0.0636]], "relaxed_in": "r²SCAN+U (U = 2.5 eV on Fe and 1 eV on V)", "starting_structure": "a calculated one from the Open Quantum Materials Database"}, "values": {"infrared_active_lines": 15, "strongest_line_cm-1": 449, "its_intensity_km_per_mol": 2502, "total_intensity_km_per_mol": 11526, "highest_polar_longitudinal_frequency_cm-1": 885, "lines": [{"frequency_cm-1": 118, "symmetry": "Bg", "relative_intensity": null, "raman_active": true, "kinetic_energy": "V 48%, Fe 39%"}, {"frequency_cm-1": 176, "symmetry": "Ag", "relative_intensity": null, "raman_active": true, "kinetic_energy": "Fe 66%, V 24%"}, {"frequency_cm-1": 180, "symmetry": "Bu (⊥ b)", "relative_intensity": 31, "raman_active": false, "kinetic_energy": "O 63%, Fe 34%"}, {"frequency_cm-1": 185, "symmetry": "Bg", "relative_intensity": null, "raman_active": true, "kinetic_energy": "Fe 72%, V 21%"}, {"frequency_cm-1": 224, "symmetry": "Bg", "relative_intensity": null, "raman_active": true, "kinetic_energy": "O 92%"}, {"frequency_cm-1": 229, "symmetry": "Bu (⊥ b)", "relative_intensity": 62, "raman_active": false, "kinetic_energy": "O 67%, Fe 28%"}, {"frequency_cm-1": 246, "symmetry": "Au (∥ b)", "relative_intensity": 18, "raman_active": false, "kinetic_energy": "Fe 63%, O 26%"}, {"frequency_cm-1": 249, "symmetry": "Bg", "relative_intensity": null, "raman_active": true, "kinetic_energy": "Fe 49%, V 31%, O 20%"}, {"frequency_cm-1": 273, "symmetry": "Bu (⊥ b)", "relative_intensity": 29, "raman_active": false, "kinetic_energy": "O 47%, V 34%, Fe 19%"}, {"frequency_cm-1": 286, "symmetry": "Ag", "relative_intensity": null, "raman_active": true, "kinetic_energy": "O 45%, Fe 28%, V 27%"}, {"frequency_cm-1": 307, "symmetry": "Bu (⊥ b)", "relative_intensity": 11, "raman_active": false, "kinetic_energy": "O 55%, V 23%, Fe 21%"}, {"frequency_cm-1": 325, "symmetry": "Ag", "relative_intensity": null, "raman_active": true, "kinetic_energy": "O 76%, V 23%"}, {"frequency_cm-1": 337, "symmetry": "Bg", "relative_intensity": null, "raman_active": true, "kinetic_energy": "O 94%"}, {"frequency_cm-1": 339, "symmetry": "Au (∥ b)", "relative_intensity": 4, "raman_active": false, "kinetic_energy": "O 98%"}, {"frequency_cm-1": 374, "symmetry": "Bu (⊥ b)", "relative_intensity": 22, "raman_active": false, "kinetic_energy": "O 63%, Fe 22%, V 16%"}, {"frequency_cm-1": 385, "symmetry": "Au (∥ b)", "relative_intensity": 20, "raman_active": false, "kinetic_energy": "O 61%, V 39%"}, {"frequency_cm-1": 389, "symmetry": "Bg", "relative_intensity": null, "raman_active": true, "kinetic_energy": "V 43%, O 36%, Fe 22%"}, {"frequency_cm-1": 390, "symmetry": "Ag", "relative_intensity": null, "raman_active": true, "kinetic_energy": "O 98%"}, {"frequency_cm-1": 415, "symmetry": "Bg", "relative_intensity": null, "raman_active": true, "kinetic_energy": "O 82%"}, {"frequency_cm-1": 440, "symmetry": "Ag", "relative_intensity": null, "raman_active": true, "kinetic_energy": "O 97%"}, {"frequency_cm-1": 449, "symmetry": "Bu (⊥ b)", "relative_intensity": 100, "raman_active": false, "kinetic_energy": "O 81%, V 16%", "motion": "stretches V–O"}, {"frequency_cm-1": 451, "symmetry": "Au (∥ b)", "relative_intensity": 20, "raman_active": false, "kinetic_energy": "O 95%"}, {"frequency_cm-1": 489, "symmetry": "Bg", "relative_intensity": null, "raman_active": true, "kinetic_energy": "O 85%", "motion": "stretches V–O"}, {"frequency_cm-1": 492, "symmetry": "Bu (⊥ b)", "relative_intensity": 17, "raman_active": false, "kinetic_energy": "O 88%", "motion": "stretches V–O"}, {"frequency_cm-1": 515, "symmetry": "Ag", "relative_intensity": null, "raman_active": true, "kinetic_energy": "O 93%", "motion": "stretches V–O"}, {"frequency_cm-1": 525, "symmetry": "Au (∥ b)", "relative_intensity": 21, "raman_active": false, "kinetic_energy": "O 89%", "motion": "stretches V–O"}, {"frequency_cm-1": 595, "symmetry": "Au (∥ b)", "relative_intensity": 10, "raman_active": false, "kinetic_energy": "O 94%", "motion": "stretches V–O"}, {"frequency_cm-1": 623, "symmetry": "Bg", "relative_intensity": null, "raman_active": true, "kinetic_energy": "O 95%", "motion": "stretches V–O"}, {"frequency_cm-1": 625, "symmetry": "Bu (⊥ b)", "relative_intensity": 86, "raman_active": false, "kinetic_energy": "O 61%, V 34%", "motion": "stretches V–O"}, {"frequency_cm-1": 638, "symmetry": "Ag", "relative_intensity": null, "raman_active": true, "kinetic_energy": "O 88%", "motion": "stretches V–O"}, {"frequency_cm-1": 669, "symmetry": "Bg", "relative_intensity": null, "raman_active": true, "kinetic_energy": "O 76%, V 22%", "motion": "stretches V–O"}, {"frequency_cm-1": 747, "symmetry": "Au (∥ b)", "relative_intensity": 10, "raman_active": false, "kinetic_energy": "O 99%", "motion": "stretches V–O"}, {"frequency_cm-1": 815, "symmetry": "Ag", "relative_intensity": null, "raman_active": true, "kinetic_energy": "O 93%", "motion": "stretches V–O"}]}, "ground_state": {"method": "r²SCAN+U", "program": "dft", "energy_above_hull_meV_per_atom": 31, "magnetic_order": "antiferromagnetic"}, "notes_on_the_results": {"notes": ["The second strongest line, at 625 cm⁻¹, is 86% as strong as the strongest, so a small error could make them change places.", "The Born charges, as means over directions and each element's atoms, are 4.66 for Fe, 6.62 for V and −2.82 for O. A line's dipole needn't follow from the mean Born charges, since their principal values run from −5.26 to −1.06 for O.", "The remaining notes are on the crystal's structure and ground state.", "Another structure of this formula, a measured one (COD 1525160) in space group P-1, lies 30 meV per atom below the crystal."]}, "run_times": {"this_property": ["r²SCAN+U finite-difference Γ-point phonons with their ground state (24 atoms, 72 k-points, spin-polarised): 17 min on 16 vCPUs (AMD EPYC).", "r²SCAN+U single point with Berry-phase polarisation, 19 runs (24 atoms, 144 k-points, spin-polarised): 85 s to 5.5 min each on 16 vCPUs, summing to 58 min.", "HSE06 single point (24 atoms, 16 k-points, spin-polarised): 39 s on 16 vCPUs (AMD EPYC).", "HSE06 DFPT permittivity and Born charges with their ground state (24 atoms, 16 k-points, spin-polarised): 17 min on 16 vCPUs (AMD EPYC).", "Together these used 25 vCPU-hours."]}}